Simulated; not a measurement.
{"formula": "K2LiAlF6", "space_group": "R-3m", "property": "band gap", "method": {"name": "HSE06, without phonons or spin–orbit coupling, but for the values that name the coupling", "program": "dft"}, "structure": {"cell": {"a": 5.588, "c": 27.417}, "sites": [["K", "6c", 0, 0, 0.1276], ["K", "6c", 0, 0, 0.2814], ["Li", "6c", 0, 0, 0.4033], ["Al", "3a", 0, 0, 0], ["Al", "3b", 0, 0, 0.5], ["F", "18h", 0.1493, 0.8507, 0.4606], ["F", "18h", 0.1542, 0.8458, 0.0379]], "relaxed_in": "r²SCAN", "starting_structure": "a measured one from the Crystallography Open Database"}, "values": {"band_gap_eV": 9.92, "gap_type": "direct", "valence_top_at": "Γ", "conduction_bottom_at": "Γ", "least_direct_gap_eV": 9.92, "band_gap_with_spin_orbit_eV": 9.92}, "ground_state": {"method": "r²SCAN", "program": "dft", "energy_above_hull_meV_per_atom": 5, "band_gap_eV": 8.6, "magnetic_order": "none"}, "notes_on_the_results": {"notes": ["Spin–orbit coupling doesn't change the gap in r²SCAN on this structure, and so is taken not to change HSE06's.", "The remaining notes are on the crystal's structure and ground state.", "The crystal lies 5 meV per atom above another structure of this formula, a measured one (COD 6000427) in space group Fm-3m."], "on_the_method": {"known_error": "In our tests on 19 halides to which it gave over 6 eV, HSE06 was 2 eV narrower than the measured gap on average."}}, "run_times": {"this_property": ["HSE06 single point with band energies (20 atoms, 25 k-points, bands at 3 k-points): 18 s on 16 vCPUs (AMD EPYC).", "r²SCAN+SOC single point with band energies (20 atoms, 32 k-points, with a search for the band edges over many further k-points): 13 s on 16 vCPUs (AMD EPYC).", "Together these used 8.3 vCPU-minutes.", "Of these, the runs added for a study of the band edges with spin–orbit coupling (methods run: r²SCAN+SOC) used 3.5 vCPU-minutes.", "A calculation may also rest on runs that weren't added for it."]}}